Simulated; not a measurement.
{"formula": "Cs2CaHgSb2", "space_group": "Ibam", "property": "Bader charges", "method": {"name": "r²SCAN+rVV10, with Bader's analysis of the density", "program": "our DFT code", "known_error": "In our tests on over 100 crystals, our DFT code's and VASP's mean charges of an element differed by 0.01 e in the median, and by about 0.3 e at most, in perchlorates, where our DFT code's match a calculation with all the electrons."}, "notes": ["A Bader charge is not an oxidation state: in a salt it's usually smaller, and in an alloy it also counts how the atoms share the space.", "Our own script averages the atoms' charges, and gives any maximum of the density on a bond between two like atoms of a non-metal or metalloid to those atoms.", "The values leave out spin–orbit coupling.", "The remaining notes are on the crystal's structure and ground state.", "Without spin–orbit coupling, a narrow gap in r²SCAN+rVV10 of a compound of Sb, Te, Hg or Tl can be too wide as well as too narrow.", "With spin–orbit coupling a gap in r²SCAN+rVV10 is usually too narrow, so it needn't be nearer the real one than the gap without."], "values": {"mean_charges_e": {"Cs": 0.69, "Ca": 1.36, "Hg": -0.19, "Sb": -1.27}, "mean_basin_volumes_Å3": {"Cs": 42.4, "Ca": 16.2, "Hg": 29.5, "Sb": 51.1}}, "structure": {"cell": {"a": 7.201, "b": 17.469, "c": 7.432}, "sites": [["Cs", "8j", 0.2366, 0.3236, 0], ["Ca", "4a", 0, 0, 0.25], ["Hg", "4b", 0.5, 0, 0.25], ["Sb", "8j", 0.2365, 0.5939, 0]], "relaxed_in": "r²SCAN+rVV10", "starting_structure": "a calculated one from the Alexandria database"}, "ground_state": {"method": "r²SCAN+rVV10", "program": "our DFT code", "energy_above_hull_meV_per_atom": 35, "magnetic_order": "none"}, "run_times": {"this_property": ["Our DFT code, r²SCAN+rVV10 single point with Bader charges (12 atoms, 75 k-points): 43 s on 4 vCPUs (Intel Xeon)."]}}